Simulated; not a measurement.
{"formula": "MgHfO3", "space_group": "R-3", "property": "Seebeck coefficient against doping and temperature", "of": {"carriers": "holes"}, "method": {"name": "Boltzmann equation at a constant relaxation time, on HSE06's bands with spin–orbit coupling, as our own script fitted them to its levels and r²SCAN's", "program": "The DFT code and BoltzTraP2 26.3.1", "known_error": "In our only tests with gaps over 1 eV in r²SCAN, on three oxides and TiCoSb, whose gaps reach 2.2 eV, it fell short of all 14 measured coefficients, typically by a third."}, "notes": ["BoltzTraP2 interpolated the bands from 283 k-points that symmetry leaves distinct, and misses further points near the edges by about 2 meV.", "Each mass is that of one parabolic band with as many holes and the same conductivity or Seebeck coefficient.", "The values without an axis are for grains of all orientations side by side.", "While one sign of carrier conducts, the coefficient depends on how the relaxation time changes with energy, and not on its length. The second set of values has scattering in proportion to the density of states, which in doped crystals missed measurements by more, nearly always falling short, and sometimes had the wrong sign.", "Doping only moves the Fermi level in the static crystal's bands, which is crude at 10²¹ per cm³. Phonon drag and polarons are left out, and whether the crystal can be so doped or so heated isn't calculated.", "The remaining notes are on the crystal's structure and ground state.", "The gap in r²SCAN is typically 20 to 30% too narrow, by our tests."], "caution": "Some of these results are doubtful; see the notes after them.", "values": {"net_doping_per_cm3": [1e+18, 1e+19, 1e+20, 1e+21], "seebeck_coefficient_microvolt_per_K": {"300 K": [835, 637, 438, 239], "600 K": [876, 677, 479, 279], "900 K": [901, 703, 505, 306]}, "seebeck_coefficient_with_scattering_by_density_of_states_microvolt_per_K": {"300 K": [810, 612, 414, 221], "600 K": [874, 675, 477, 279], "900 K": [905, 707, 508, 310]}, "seebeck_coefficient_by_axis_microvolt_per_K": {"a": {"300 K": [835, 636, 438, 239], "600 K": [875, 677, 478, 279], "900 K": [902, 704, 505, 306]}, "c": {"300 K": [836, 638, 440, 240], "600 K": [876, 678, 479, 280], "900 K": [900, 702, 504, 304]}}, "conductivity_over_relaxation_time_1e18_per_ohm_m_s": {"300 K": [0.0059, 0.059, 0.59, 5.7], "600 K": [0.0042, 0.042, 0.41, 4.0], "900 K": [0.0032, 0.032, 0.32, 3.1]}, "conductivity_over_relaxation_time_by_axis_1e18_per_ohm_m_s": {"a": {"300 K": [0.0054, 0.054, 0.54, 5.2], "600 K": [0.0038, 0.038, 0.38, 3.7], "900 K": [0.0029, 0.029, 0.29, 2.8]}, "c": {"300 K": [0.0069, 0.069, 0.69, 6.7], "600 K": [0.0049, 0.049, 0.49, 4.7], "900 K": [0.0037, 0.037, 0.37, 3.6]}}, "fermi_level_below_the_valence_band_top_eV": {"300 K": [-0.2, -0.14, -0.08, -0.01], "600 K": [-0.44, -0.32, -0.2, -0.08], "900 K": [-0.7, -0.52, -0.34, -0.16]}, "conductivity_mass_in_electron_masses": {"300 K": [4.8, 4.8, 4.8, 4.9], "600 K": [6.8, 6.8, 6.8, 7.0], "900 K": [8.8, 8.8, 8.8, 9.1]}, "seebeck_mass_in_electron_masses": {"300 K": [14, 14, 14, 13], "600 K": [9.6, 9.6, 9.6, 9.3], "900 K": [7.8, 7.8, 7.8, 7.6]}, "highest_power_factor_over_relaxation_time_1e10_W_per_m_K2_s": {"300 K": 33, "600 K": 31, "900 K": 29}, "doping_at_that_power_factor_per_cm3": {"300 K": 1e+21, "600 K": 1e+21, "900 K": 1e+21}, "seebeck_coefficient_at_that_power_factor_microvolt_per_K": {"300 K": 239, "600 K": 279, "900 K": 306}, "gap_of_these_bands_eV": 6.74}, "structure": {"cell": {"a": 5.303, "c": 14.121}, "sites": [["Mg", "6c", 0, 0, 0.145], ["Hf", "6c", 0, 0, 0.3564], ["O", "18f", 0.0057, 0.3028, 0.2513]], "relaxed_in": "r²SCAN", "starting_structure": "a calculated one from the Alexandria database"}, "ground_state": {"method": "r²SCAN", "program": "dft", "energy_above_hull_meV_per_atom": 56, "magnetic_order": "none"}, "notes_on_the_results": {"notes": ["The bands are r²SCAN's, corrected by a fit to HSE06's own levels at 40 k-points. Near the edges the fit misses a point that is left out of it by about 3 meV, on average.", "The bands have a gap of 6.74 eV, against a gap of 5.61 eV in r²SCAN with spin–orbit coupling.", "Within 0.3 eV of their top, the valence bands have maxima at Γ (one valley, shared by 2 bands), at a point near k = (0.31, 0.21, 0.31) (6 valleys, 0.01 eV lower), at Γ (one valley, 0.10 eV lower) and at a point near k = (0.57, −0.39, 0.04) (6 valleys, 0.29 eV lower). Here k is in the reciprocal axes of the conventional cell. Valleys with a barrier of under 15 meV between them count as one.", "The highest power factor is sought among the dopings of 10¹⁷ to 10²¹ per cm³ that give the coefficient the carriers' own sign, and leave the Fermi level within 0.5 eV of the gap. At 300, 600 and 900 K it is still rising at one of those limits.", "The remaining notes are on the crystal's structure and ground state.", "Another structure of this formula, one from Alexandria in space group R3c, lies 24 meV per atom below the crystal."]}, "run_times": {"this_property": ["r²SCAN+SOC single point with band energies, 5 runs (10 atoms, 98 k-points): from 7 s (bands at 10 k-points) to 21 s (bands at 126 k-points) on 16 vCPUs (AMD EPYC), summing to 65 s.", "r²SCAN+SOC single point with band energies (10 atoms, 98 k-points, bands at 3 k-points): 13 s on 4 vCPUs (AMD EPYC).", "Gaussian-process model of a hybrid's correction to the bands, 3 runs: 2 s each on 4 vCPUs (AMD EPYC), summing to 6 s.", "HSE06+SOC single point with band energies, 2 runs (10 atoms, 50 k-points, light settings): 68 s (bands at 12 k-points) and 94 s (bands at 18 k-points) on 16 vCPUs (AMD EPYC).", "BoltzTraP2, band interpolation and Boltzmann transport (10 atoms, 11 bands, 283 irreducible k-points): 11 s on 4 vCPUs (AMD EPYC).", "BoltzTraP2, band interpolation and search for valleys (10 atoms, 11 bands, 283 irreducible k-points): 5 s on 4 vCPUs (AMD EPYC).", "Together these used 63 vCPU-minutes."]}}